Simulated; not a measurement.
{"series": "Adatoms on two layers of pseudomorphic Ni on Ru(0001)", "what_changes": "the adatom", "about": "These values are gathered from the members' own records, and the series may have further members that aren't given here. A pair of members is compared in the methods that have both. The methods disagree on it if two put it in opposite orders, each by more than any stated margin, and it's otherwise too close to tell if one is within that margin. Signs are counted likewise. A percentage is null where the mean size is within the margin. Agreement between methods doesn't show that they're right.", "quantities": [{"quantity": "barrier for hopping, in the easiest direction, in eV", "methods_and_checks": ["Plane-wave PAW in the DFT code. Sites and paths were searched on a learned potential that was corrected to each member's first method, and were converged in every semilocal one, while any hybrid's values are single points. A barrier for hopping is the highest saddle on the lowest route that was found from the adatom's lowest site to a copy of it, less that site's energy. On flat faces, mostly of metals, r²SCAN+rVV10's barriers have a median error of 26% against 87 measurements, which misses our mark of 20%. No strained, capped, alloyed or partly covered metal was among them."], "members": [{"member": "Co", "note": "Its own record lists a doubt, and the adatom is only metastable on the surface.", "r²SCAN+rVV10": 0.289}, {"member": "Ni", "note": "Its own record lists a doubt.", "r²SCAN+rVV10": 0.214}, {"member": "Cu", "note": "Its own record lists a doubt, and the adatom is only metastable on the surface.", "r²SCAN+rVV10": 0.194}], "agreement": {"margin": 0.02, "all methods": {"on_each_member's_sign": {"agree": 3, "disagree": 0}, "on_each_pair's_order": {"agree": 0, "disagree": 3}}}}, {"quantity": "barrier for exchange with a surface atom, in eV"}, {"quantity": "adsorption energy, in eV", "methods_and_checks": ["Plane-wave PAW in the DFT code. Sites and paths were searched on a learned potential that was corrected to each member's first method, and were converged in every semilocal one, while any hybrid's values are single points. An adsorption energy is from the clean slab and the free atom, and is negative where the atom binds. Against 26 measured adsorption energies of metal atoms, nearly all on metals, r²SCAN+rVV10's median error is 26% (0.53 eV; always guessing the measured median gives 15%), and it binds too strongly in 21. That misses our mark of 10%."], "members": [{"member": "Co", "note": "Its own record lists a doubt, and the adatom is only metastable on the surface.", "r²SCAN+rVV10": -4.138}, {"member": "Ni", "note": "Its own record lists a doubt.", "r²SCAN+rVV10": -4.119}, {"member": "Cu", "note": "Its own record lists a doubt, and the adatom is only metastable on the surface.", "r²SCAN+rVV10": -3.45}, {"member": "Ru", "note": "Its own record lists a doubt, and the adatom is only metastable on the surface. A rearranged structure has an adsorption energy of -6.82 eV in PBEsol.", "r²SCAN+rVV10": -5.409}], "agreement": {"margin": 0.02, "all methods": {"on_each_member's_sign": {"agree": 4, "disagree": 0}, "on_each_pair's_order": {"agree": 5, "disagree": 0, "too_close_to_tell": 1}}}}]}